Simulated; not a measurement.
{"formula": "Y5PtAg4", "space_group": "P4/mmm", "property": "relaxed structure and formation energy", "method": {"name": "r²SCAN", "program": "dft", "known_error": "On alloys and other crystals with few anions or none in our tests, it missed measured formation enthalpies by 0.05 eV per atom and volumes by 1.5% on average. Its competing phases and elements may have used any of our builds. Put on one zero, their energies agreed within 0.13 meV per atom in nine of ten, but about one magnetic run in fifty ended in another state."}, "notes": ["A learned potential took the relaxation's first steps, and DFT finished it. No distortion of lower symmetry was looked for, except any that an order of spins or orbitals brings, so the crystal may be unstable against one.", "The values with spin–orbit coupling rest on a further run, with no atom moved. All the others leave it out.", "The hull is built from a list of measured and predicted phases of these elements, in the same method. Most of those were relaxed by a learned potential and then loosely by DFT, which in a few left the potential's cell as it was.", "In our tests the cohesive energies of 22 transition metals missed by 0.4 eV per atom on average, and a compound carries its elements' errors in proportion.", "The states at the Fermi level are averaged over about 0.1 eV.", "A label such as Y1 counts that element's sites, in the structure's order.", "The formation energy is relative to hcp Y (ferromagnetic in r²SCAN, unlike the real metal; the moments lower that metal by about 40 meV per Y atom), fcc Pt and fcc Ag.", "Our list of phases has no other structure of this formula, so none was compared."], "values": {"formation_energy_eV_per_atom": -0.519, "energy_above_hull_meV_per_atom": 15, "cohesive_energy_eV_per_atom": 4.29, "band_gap_eV": 0.0, "states_at_fermi_level_per_eV_per_atom": 0.6, "unenhanced_sommerfeld_coefficient_mJ_per_K2_per_mol_of_atoms": 1.41, "density_g_per_cm3": 7.65, "volume_Å3_per_atom": 23.26, "magnetic_order": "none", "formation_energy_with_spin_orbit_eV_per_atom": -0.514, "band_gap_with_spin_orbit_eV": 0.0, "states_at_fermi_level_with_spin_orbit_per_eV_per_atom": 0.6, "dimensions_of_bonding": 3, "is_polar": false, "nearest_neighbours_Å": {"Y–Pt": 3.03, "Y–Ag": 3.12}, "neighbours": {"Y1": "8 Ag at 3.13 Å and 6 Y (4 at 3.58 and 2 at 3.69 Å)", "Y2": "8 Ag (4 at 3.12 and 4 at 3.14 Å) and 6 Y (4 at 3.58, 1 at 3.69 and 1 at 3.72 Å)", "Y3": "4 Pt at 3.03 Å, 4 Ag at 3.17 Å and 5 Y (1 at 3.32 and 4 at 3.58 Å)", "Pt": "8 Y at 3.03 Å, 2 Ag at 3.56 Å and 4 Pt at 3.58 Å", "Ag1": "8 Y (4 at 3.13 and 4 at 3.14 Å) and 6 Ag (4 at 3.58, 1 at 3.67 and 1 at 3.68 Å)", "Ag2": "8 Y (4 at 3.12 and 4 at 3.17 Å), 1 Pt at 3.56 Å and 5 Ag (4 at 3.58 and 1 at 3.67 Å)"}, "lowest_mixture_of_other_formulas": [{"formula": "YAg", "space_group": "Pm-3m", "share_of_atoms": 0.6, "formation_energy_eV_per_atom": -0.323, "structure_is_from": "the Materials Project"}, {"formula": "Y2PtAg", "space_group": "P2_1/m", "share_of_atoms": 0.4, "formation_energy_eV_per_atom": -0.851, "structure_is_by_analogy": true}], "energy_above_that_mixture_meV_per_atom": 15}, "structure": {"cell": {"a": 3.58, "c": 18.147}, "sites": [["Y", "1a", 0, 0, 0], ["Y", "2g", 0, 0, 0.2033], ["Y", "2g", 0, 0, 0.4084], ["Pt", "1d", 0.5, 0.5, 0.5], ["Ag", "2h", 0.5, 0.5, 0.1013], ["Ag", "2h", 0.5, 0.5, 0.3037]], "relaxed_in": "r²SCAN", "before_relaxation": {"source": "a calculated one from the Alexandria database", "space_group": "P4/mmm", "cell": {"a": 3.596, "c": 18.282}, "sites": [["Y", "1a", 0, 0, 0], ["Y", "2g", 0, 0, 0.2039], ["Y", "2g", 0, 0, 0.4084], ["Pt", "1d", 0.5, 0.5, 0.5], ["Ag", "2h", 0.5, 0.5, 0.1017], ["Ag", "2h", 0.5, 0.5, 0.3037]]}}, "notes_on_the_results": {"notes": ["The relaxed crystal is itself among the listed phases, one from Alexandria.", "No lower state came from starting with parallel or opposed spins."]}, "run_times": {"relaxation_and_ground_state": ["The learned potential PET-MAD, first guess at the structure, which DFT may not use (10 atoms): 14 s on 4 vCPUs (AMD EPYC).", "r²SCAN single point, 12 runs (10 atoms): from 12 s (144 k-points, light settings) to 29 s (144 k-points, spin-polarised, light settings) on 4 vCPUs (AMD EPYC), summing to 3.7 min.", "r²SCAN single point, 2 runs (20 atoms, spin-polarised, light settings): 11 s (81 k-points) and 12 s (72 k-points) on 16 vCPUs (AMD EPYC).", "r²SCAN relaxation (10 atoms, 162 k-points, 5 steps): 12 s on 16 vCPUs (AMD EPYC).", "r²SCAN single point with band energies (10 atoms, 256 k-points, bands at 124 k-points): 11 s on 16 vCPUs (AMD EPYC).", "r²SCAN single point with density of states (10 atoms, 98 k-points, 784-point k-mesh for the density of states): 19 s on 4 vCPUs (AMD EPYC).", "r²SCAN+SOC single point with density of states (10 atoms, 98 k-points, 784-point k-mesh for the density of states): 27 s on 16 vCPUs (AMD EPYC).", "Together these used 36 vCPU-minutes."]}}